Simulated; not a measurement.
{"series": "The residual resistivity of Ru (hcp) with Pd on sites of Ru", "what_changes": "their number", "about": "These values are gathered from the members' own records, and the series may have further members that aren't given here. A pair of members is compared in the methods that have both. The methods disagree on it if two put it in opposite orders, each by more than any stated margin, and it's otherwise too close to tell if one is within that margin. Signs are counted likewise. A percentage is null where the mean size is within the margin. Agreement between methods doesn't show that they're right.", "quantities": [{"quantity": "the residual resistivity, in µΩ·cm", "methods_and_checks": ["The Kubo–Greenwood formula on plane-wave DFT in VASP, with our own extrapolation from an added scattering rate η to none, in three random supercells of about 200 sites, with their atoms at rest after relaxations by a learned potential and then PBEsol. The cells' scatter leaves a value unsure by several per cent or more, in all the methods alike, so close members' order is unsure. We didn't calculate whether a crystal would hold so much disorder. We compared about 680 of our results with about 3 defects for each 100 sites, in PBEsol, with the dilute limit by another method and program, which they needn't match exactly. In hosts with ample carriers, about 530 defects with no spin gave a median of 0.99 times that limit, with four fifths between 0.78 and 1.22 times, and all between 0.3 and 2.5. Another 70 weak scatterers, whose limit is under 5 µΩ·cm, gave 0.8 to 2.3 times, and 34 that were run with spin 0.2 to 1.9. In semimetals and other hosts with few carriers, 46 gave 0.1 to 3.3 times. That leaves out the cases that we call unresolved and ten whose guests lay in another place, and no larger amount was compared. The functionals share these errors, so their spread is no bound on them. This method narrowly passed its lab check on crystals. r²SCAN (or PBEsol, for three with moments) was off by a factor of 1.32 on average, where our limit for passing is 1.35, against the measured residual resistivities of 21 crystals with 2 to 26% of vacancies or solutes. It gave 0.6 to 1.3 times the measured value, but 3.5 times for one nitride whose perfect crystal is unstable. It put in the right order all ten pairs that differ only in amount, and whose measured values differ by over 20%. None had interstitials or exchanged atoms, and none was of NiAl, TiN, Ru, Mo, Rh or Ir."], "members": [{"member": "3.1 for each 100 of all its sites", "r²SCAN": 6.0, "PBEsol": 5.8, "LDA": 5.8}, {"member": "12.0 for each 100 of all its sites", "r²SCAN": 23.0, "PBEsol": 23.6, "LDA": 22.9}], "agreement": {"margin": 2.0, "all methods": {"on_each_member's_sign": {"agree": 2, "disagree": 0}, "on_each_pair's_order": {"agree": 1, "disagree": 0}}, "PBEsol against r²SCAN": {"on_each_member's_sign": {"agree": 2, "disagree": 0}, "on_each_pair's_order": {"agree": 1, "disagree": 0}, "mean_difference": 0.2, "mean_absolute_difference_as_percent_of_the_mean_size": 2.8, "mean_absolute_difference_in_changes_between_members_as_percent_of_their_mean_size": 4.7}, "LDA against r²SCAN": {"on_each_member's_sign": {"agree": 2, "disagree": 0}, "on_each_pair's_order": {"agree": 1, "disagree": 0}, "mean_difference": -0.15, "mean_absolute_difference_as_percent_of_the_mean_size": 1.0, "mean_absolute_difference_in_changes_between_members_as_percent_of_their_mean_size": 0.6}}}]}